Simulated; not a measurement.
{"formula": "BaBi3Fe3TiO12", "space_group": "R3", "property": "relaxed structure and formation energy", "method": {"name": "r²SCAN+U (U = 2.5 eV on Fe and 1.4 eV on Ti)", "program": "dft", "known_error": "On oxides and halides with a U in our tests, it missed measured formation enthalpies by 0.03 eV per atom and volumes by 1% on average. Its competing phases and elements may have used any of our builds. Put on one zero, their energies agreed within 0.13 meV per atom in nine of ten, but about one magnetic run in fifty ended in another state."}, "notes": ["A learned potential took the relaxation's first steps, and DFT finished it. No distortion of lower symmetry was looked for, except any that an order of spins or orbitals brings, so the crystal may be unstable against one.", "The values with spin–orbit coupling rest on a further run, with no atom moved and the spins started along c. All the others leave it out. In our tests on four compounds of Pb, formation energies lay 0.12 eV per atom below measured enthalpies on average without the coupling, and 0.03 below with it.", "The hull is built from a list of measured and predicted phases of these elements, in the same method. Most of those were relaxed by a learned potential and then loosely by DFT, which in a few left the potential's cell as it was.", "The energies of the metals with a U, and of O₂, F₂ and Cl₂, each have a shift that is fitted to measured formation enthalpies.", "A label such as Bi1 counts that element's sites, in the structure's order.", "Our list of phases has no other structure of this formula, so none was compared.", "The relaxed crystal is itself among the listed phases, one from the Materials Project.", "In our tests on oxides, the gap in r²SCAN with a U missed measured ones by 0.5 eV on average, and was about as often too wide as too narrow.", "r²SCAN+U can choose the wrong magnetic order, or give one to a crystal that really has none."], "values": {"formation_energy_eV_per_atom": -1.988, "energy_above_hull_meV_per_atom": 20, "band_gap_eV": 2.63, "density_g_per_cm3": 7.64, "volume_Å3_per_atom": 12.73, "magnetic_order": "antiferromagnetic", "kind_of_order_is_decided_in_this_method": true, "net_moment_μB_per_formula_unit": 0.0, "formation_energy_with_spin_orbit_eV_per_atom": -1.918, "band_gap_with_spin_orbit_eV": 2.58, "dimensions_of_bonding": 3, "is_polar": true, "nearest_neighbours_Å": {"Ti–O": 1.85, "Fe–O": 1.96, "Bi–O": 2.23, "Ba–O": 2.69}, "neighbours": {"Ba": "12 O at 2.69 to 3.08 Å [BaO₁₂ cuboctahedron]", "Bi1 and Bi3": "6 O (3 at 2.23 to 2.26 and 3 at 2.56 to 2.62 Å)", "Bi2": "6 O (3 at 2.29 and 3 at 2.56 Å)", "Fe1, Fe2 and Fe3": "6 O at 1.96 to 2.11 Å [FeO₆ octahedron, angles 81 to 100°]", "Ti": "6 O (3 at 1.85 and 3 at 2.18 Å) [TiO₆ octahedron, uneven bonds, angles 75 to 100°]", "O1": "1 Ti at 1.85 Å, 1 Fe at 2.10 Å (Ti–O–Fe 159°), 1 Bi at 2.56 Å and 1 Ba at 2.75 Å", "O2": "2 Fe at 1.99 and 2.10 Å and 2 Bi at 2.26 and 2.56 Å", "O3": "2 Fe at 1.97 and 2.11 Å, 2 Bi at 2.29 and 2.62 Å and 1 Ba at 3.08 Å", "O4": "1 Fe at 1.96 Å, 1 Ti at 2.18 Å, 1 Bi at 2.23 Å and 2 Ba at 2.69 and 2.95 Å"}, "shortest_distances_of_other_pairs_Å": {"Bi–Fe": 3.0, "Bi–Ti": 3.18, "Ba–Fe": 3.44, "Ba–Ti": 3.51, "Ba–Bi": 3.74, "Fe–Ti": 3.88, "Bi–Bi": 3.99}, "lowest_mixture_of_other_formulas": [{"formula": "Bi12TiO20", "space_group": "I23", "share_of_atoms": 0.412, "formation_energy_eV_per_atom": -1.561, "structure_is_from": "the Materials Project"}, {"formula": "Fe2O3", "space_group": "R-3c", "share_of_atoms": 0.25, "formation_energy_eV_per_atom": -1.703, "structure_is_from": "the Materials Project"}, {"formula": "BaTiO3", "space_group": "R3m", "share_of_atoms": 0.188, "formation_energy_eV_per_atom": -3.412, "structure_is_from": "the Materials Project"}, {"formula": "BaFe4O7", "space_group": "P6_3/m", "share_of_atoms": 0.15, "formation_energy_eV_per_atom": -1.986, "structure_is_from": "the Materials Project"}], "energy_above_that_mixture_meV_per_atom": 20}, "structure": {"cell": {"a": 5.623, "c": 27.9}, "sites": [["Ba", "3a", 0, 0, 0.0004], ["Bi", "3a", 0, 0, 0.2341], ["Bi", "3a", 0, 0, 0.4846], ["Bi", "3a", 0, 0, 0.7337], ["Fe", "3a", 0, 0, 0.1264], ["Fe", "3a", 0, 0, 0.3748], ["Fe", "3a", 0, 0, 0.877], ["Ti", "3a", 0, 0, 0.6197], ["O", "9b", 0.0037, 0.4444, 0.2555], ["O", "9b", 0.1135, 0.7621, 0.8428], ["O", "9b", 0.1238, 0.3475, 0.0918], ["O", "9b", 0.1543, 0.7997, 0.3422]], "relaxed_in": "r²SCAN+U (U = 2.5 eV on Fe and 1.4 eV on Ti)", "before_relaxation": {"source": "a calculated one from the Materials Project", "space_group": "R3", "cell": {"a": 5.668, "c": 28.285}, "sites": [["Ba", "3a", 0, 0, 0], ["Bi", "3a", 0, 0, 0.2341], ["Bi", "3a", 0, 0, 0.4846], ["Bi", "3a", 0, 0, 0.7337], ["Fe", "3a", 0, 0, 0.1263], ["Fe", "3a", 0, 0, 0.3742], ["Fe", "3a", 0, 0, 0.8776], ["Ti", "3a", 0, 0, 0.6197], ["O", "9b", 0.0044, 0.4414, 0.2556], ["O", "9b", 0.1034, 0.7517, 0.8431], ["O", "9b", 0.1128, 0.346, 0.0915], ["O", "9b", 0.1533, 0.8003, 0.3414]]}}, "notes_on_the_results": {"notes": ["Through its 12 O, Ba shares faces with 3 Bi, 5 Fe and 3 Ti, and corners with 6 Ba and 6 Bi. Through its 6 O, Bi1 shares a face with 1 Fe, edges with 3 Fe, and corners with 3 Ba, 3 Bi (Bi–O–Bi 112°) and 3 Ti. Through its 6 O, Bi2 shares a face with 1 Fe, edges with 3 Fe, and corners with 3 Ba, 6 Bi (Bi–O–Bi 109 to 112°) and 3 Fe. Through its 6 O, Bi3 shares faces with 3 Ba and 1 Ti, edges with 3 Fe, and corners with 3 Bi (Bi–O–Bi 109°) and 3 Fe. Through its 6 O, Fe1 shares faces with 1 Ba and 1 Bi, edges with 3 Bi, and corners with 3 Bi and 6 Fe (Fe–O–Fe 156 to 160°). Through its 6 O, Fe2 shares faces with 3 Ba and 1 Bi, edges with 3 Bi, and corners with 3 Fe (Fe–O–Fe 160°) and 3 Ti. Through its 6 O, Fe3 shares a face with 1 Ba, edges with 3 Bi, and corners with 3 Bi, 3 Fe (Fe–O–Fe 156°) and 3 Ti. Through its 6 O, Ti shares faces with 3 Ba and 1 Bi, and corners with 3 Bi and 6 Fe.", "The formation energy is relative to bcc Ba, rhombohedral Bi, Fe's fitted energy, Ti's fitted energy and O₂'s fitted energy.", "Occupations of the d shells' natural orbitals, out of 1 for each spin, with U = 2.5 eV on Fe and 1.4 eV on Ti: Fe1, majority 1.00 × 3, 0.99 × 2 and minority 0.27 × 2, 0.10 × 3; Fe2, majority 1.00 × 3, 0.99 × 2 and minority 0.26 × 2, 0.11 × 2, 0.09; Fe3, majority 1.00 × 3, 0.99 × 2 and minority 0.25 × 2, 0.10 × 2, 0.09; Ti, 0.28 × 2, 0.19 × 2, 0.18 in both spins.", "Whether the band gap is direct is left open, since the calculated cell, of 40 atoms, is nearly 4 copies of a smaller one, whose bands it folds together."]}, "run_times": {"relaxation_and_ground_state": ["The learned potential PET-OMat, first guess at the structure, which DFT may not use (20 atoms): 9 s on 4 vCPUs (AMD EPYC).", "r²SCAN+U single point, 6 runs (20 atoms, 32 k-points, spin-polarised): from 11 s (light settings) to 26 s on 4 vCPUs (AMD EPYC), summing to 99 s.", "r²SCAN+U single point, 15 runs (spin-polarised): from 10 s (40 atoms, 16 k-points, light settings) to 26 s (40 atoms, 98 k-points) on 16 vCPUs (AMD EPYC), summing to 4.4 min.", "r²SCAN+U relaxation, 3 runs (spin-polarised): from 18 s (20 atoms, 32 k-points, 6 steps) to 20 s (40 atoms, 16 k-points, 6 steps) on 16 vCPUs (AMD EPYC), summing to 57 s.", "r²SCAN+U single point (20 atoms, 32 k-points, light settings): 19 s on 4 vCPUs (AMD EPYC).", "r²SCAN+U single point with band energies, 4 runs (40 atoms, spin-polarised): from 22 s (16 k-points, bands at 11 k-points) to 74 s (98 k-points, bands at 45 k-points) on 16 vCPUs (AMD EPYC), summing to 3.7 min.", "r²SCAN+U+SOC single point with band energies (40 atoms, 16 k-points, bands at 11 k-points): 49 s on 16 vCPUs (AMD EPYC).", "Together these used 2.8 vCPU-hours."]}}